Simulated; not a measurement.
{"formula": "CsBiZn2Cl8", "space_group": "R-3", "property": "electric field gradients and quadrupole couplings", "method": {"name": "r²SCAN+rVV10", "program": "dft", "known_error": "In our tests on 74 crystals, 83 quadrupole couplings of various elements lay typically 10% from the measured ones, and within 25% four times in five, though small ones can be far off."}, "notes": ["The gradients are for atoms at rest. Vzz is the tensor's principal value of largest size. A coupling is the size of eQVzz/h, for the isotope's tabulated quadrupole moment Q (Stone, IAEA, INDC(NDS)-0833, 2021, and for Bi arXiv:2503.19488). A site's number counts its element's sites in the structure's order. The gradients are calculated with harder PAW data than usual, which can change the gradients at elements other than Bi by about a tenth.", "Spin–orbit coupling is left out, which can move the gradients at and beside Bi. In our tests it moved some heavy elements' by next to nothing, and Bi's in Bi₂Se₃ by over half.", "The remaining notes are on the crystal's structure and ground state.", "Without spin–orbit coupling, the gap in r²SCAN+rVV10 of a compound of Pb, Bi or Po can be far wider than the real one, as it is in PbTe and Bi₂Te₃.", "With spin–orbit coupling a gap in r²SCAN+rVV10 is usually too narrow, so it needn't be nearer the real one than the gap without."], "caution": "The crystal's structure or ground state is in some doubt; see the notes after the results.", "structure": {"cell": {"a": 6.408, "c": 27.755}, "sites": [["Cs", "3a", 0, 0, 0], ["Bi", "3b", 0, 0, 0.5], ["Zn", "6c", 0, 0, 0.2532], ["Cl", "6c", 0, 0, 0.3318], ["Cl", "18f", 0.0093, 0.3232, 0.8897]], "relaxed_in": "r²SCAN+rVV10", "starting_structure": "a calculated one from the Alexandria database"}, "values": {"sites": {"Cs": {"Vzz_1e21_V_per_m2": 3.68, "asymmetry": 0.0, "isotope": "133Cs", "quadrupole_coupling_size_MHz": 0.305, "highest_NQR_line_MHz": 0.065}, "Bi": {"Vzz_1e21_V_per_m2": -0.46, "asymmetry": 0.0, "Vzz_axis": "along c", "isotope": "209Bi", "quadrupole_coupling_size_MHz": 4.68, "highest_NQR_line_MHz": 0.78}, "Zn": {"Vzz_1e21_V_per_m2": -5.13, "asymmetry": 0.0, "isotope": "67Zn", "quadrupole_coupling_size_MHz": 15.1, "highest_NQR_line_MHz": 4.54}, "Cl1": {"Vzz_1e21_V_per_m2": 13.5, "asymmetry": 0.0, "isotope": "35Cl", "quadrupole_coupling_size_MHz": 26.6, "highest_NQR_line_MHz": 13.3}, "Cl2": {"Vzz_1e21_V_per_m2": 12.1, "asymmetry": 0.74, "isotope": "35Cl", "quadrupole_coupling_size_MHz": 23.9, "highest_NQR_line_MHz": 13.0}}}, "ground_state": {"method": "r²SCAN+rVV10", "program": "dft", "energy_above_hull_meV_per_atom": 21, "magnetic_order": "none"}, "notes_on_the_results": {"notes": ["By Löwdin's projections, Bi's p orbital along the axis of Vzz holds 0.59 electrons, and the two across it 0.59 each on average. These counts move charge from anions to cations, so they compare only between sites with like neighbours, and to about 0.03 electron. In our tests an imbalance of under 0.2 electron followed the gradient poorly.", "The remaining notes are on the crystal's structure and ground state.", "The crystal's relaxation moved far from the starting structure."]}, "run_times": {"this_property": ["r²SCAN+rVV10 single point with electric field gradients (12 atoms, 196 k-points, 800 eV cutoff): 40 s on 16 vCPUs (Intel Xeon).", "r²SCAN+rVV10 single point (12 atoms, 196 k-points): 13 s on 16 vCPUs (Intel Xeon).", "Together these used 14 vCPU-minutes."]}}